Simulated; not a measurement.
{"formula": "ZnCr2S4", "space_group": "Fd-3m", "property": "relaxed structure and formation energy", "method": {"name": "r²SCAN", "program": "dft", "known_error": "On compounds other than oxides and halides in our tests, it missed measured formation enthalpies by 0.06 eV per atom and volumes by 1.6% on average. Its competing phases and elements may have used any of our builds. Put on one zero, their energies agreed within 0.13 meV per atom in nine of ten, but about one magnetic run in fifty ended in another state."}, "notes": ["A learned potential took the relaxation's first steps, and DFT finished it. No distortion of lower symmetry was looked for, except any that an order of spins or orbitals brings, so the crystal may be unstable against one.", "The hull is built from a list of measured and predicted phases of these elements, in the same method. Most of those were relaxed by a learned potential and then loosely by DFT, which in a few left the potential's cell as it was.", "In our tests the cohesive energies of 22 transition metals missed by 0.4 eV per atom on average, and a compound carries its elements' errors in proportion.", "The formation energy is relative to hcp Zn, antiferromagnetic bcc Cr and orthorhombic S₈.", "r²SCAN can choose the wrong magnetic order, or give one to a crystal that really has none."], "caution": "Some of these results are doubtful; see the notes after them.", "structure": {"origin_choice": 2, "cell": {"a": 10.004}, "sites": [["Zn", "8a", 0.125, 0.125, 0.125], ["Cr", "16d", 0.5, 0.5, 0.5], ["S", "32e", 0.2596, 0.2596, 0.2596]], "relaxed_in": "r²SCAN", "before_relaxation": {"source": "a measured one from the Crystallography Open Database", "space_group": "Fd-3m", "origin_choice": 2, "cell": {"a": 9.974}, "sites": [["Zn", "8a", 0.125, 0.125, 0.125], ["Cr", "16d", 0.5, 0.5, 0.5], ["S", "32e", 0.2596, 0.2596, 0.2596]]}}, "values": {"formation_energy_eV_per_atom": -1.072, "energy_above_hull_meV_per_atom": 0, "cohesive_energy_eV_per_atom": 3.97, "band_gap_eV": 0.93, "gap_is_direct": false, "least_direct_gap_eV": 1.07, "density_g_per_cm3": 3.95, "volume_Å3_per_atom": 17.88, "magnetic_order": "ferromagnetic", "kind_of_order_is_decided_in_this_method": true, "net_moment_μB_per_formula_unit": 6.0, "dimensions_of_bonding": 3, "is_polar": false, "nearest_neighbours_Å": {"Zn–S": 2.33, "Cr–S": 2.41}, "neighbours": {"Zn": "4 S at 2.33 Å [ZnS₄ tetrahedron]", "Cr": "6 S at 2.41 Å [CrS₆ octahedron, angles 85 to 95°]", "S": "1 Zn at 2.33 Å and 3 Cr at 2.41 Å"}, "shortest_distances_of_other_pairs_Å": {"Cr–Cr": 3.54}, "lowest_mixture_of_other_formulas": [{"formula": "Cr2S3", "space_group": "R-3", "share_of_atoms": 0.714, "formation_energy_eV_per_atom": -1.044, "structure_is_from": "the Materials Project"}, {"formula": "ZnS", "space_group": "F-43m", "share_of_atoms": 0.286, "formation_energy_eV_per_atom": -0.982, "structure_is_from": "the Materials Project"}], "energy_above_that_mixture_meV_per_atom": -46}, "measured": ["Measured at an unlisted temperature: a = 9.974 Å (Wittlinger et al., Physics and Chemistry of Minerals, 1997; COD 9006521). The relaxed volume is 0.9% larger. In the measured cell, the relaxed fractional coordinates put every atom within 0.01 Å of its measured place.", "The measured magnetic order is antiferromagnetic, with helical and commensurate orders coexisting, at 2 K, by neutron diffraction, on a powder (Yokaichiya et al., arXiv:0811.3084, 2008).", "The measured Néel temperature is 15 K, into a helical order, by magnetic susceptibility, on a polycrystal (Hemberger et al., arXiv:cond-mat/0603627, 2006).", "The measured Weiss temperature is 7.9 K, from the magnetic susceptibility (Rudolf et al., arXiv:cond-mat/0701080, 2007).", "The measured bulk modulus is 96 GPa, at room temperature, by x-ray diffraction under pressure, on a powder (Efthimiopoulos et al., Journal of Physical Chemistry C, 2017).", "A real order can be non-collinear, or repeat over a longer distance than any of the few arrangements that are calculated.", "Measured: density 4.045 g/cm³ (kalininite, spinel, natural mineral with minor Cu, V and Sb, calculated from X-ray cell).", "Measured: density 4.04 g/cm³ (kalininite).", "Measured: saturation moment per atom 0.8571 μB (single crystal, in a saturating field, 1.5 K, pulsed-field magnetisation).", "Measured: volume 17.78 Å³/atom (diffraction).", "Measured: volume 17.72 Å³/atom (diffraction)."], "notes_on_the_results": {"notes": ["Through its 4 S, Zn shares corners with 12 Cr. Through its 6 S, Cr shares edges with 6 Cr, and corners with 6 Zn.", "Learned potentials relaxed some other structures of this formula and put them higher, and DFT didn't calculate them. The nearest is in space group Imma, and is estimated to lie about 170 meV per atom higher.", "The relaxed crystal is itself among the listed phases, one from the Materials Project, and the Materials Project or the COD lists a sample in its space group.", "The gap depends on the magnetic order: on the k-points of the final runs in r²SCAN, an order with opposed spins at +1.5 meV per Cr has a gap about 0.7 eV wider than the given order's.", "The band gap runs from the top of the valence bands at a point near k = (0.42, 0.42, 0) in the majority spin to the bottom of the conduction bands at Γ in the other. The least direct gap within one spin lies at Γ. Here k is in the reciprocal axes of the conventional cell.", "Without a U, the gap in r²SCAN of a compound with moments on an open d shell can be several times too narrow."]}, "run_times": {"relaxation_and_ground_state": ["r²SCAN single point, 9 runs: from 6 s (14 atoms, 4×4×4 k-mesh, light settings) to 27 s (28 atoms, 32 k-points, spin-polarised, light settings) on 4 vCPUs (Intel Xeon), summing to 2.2 min.", "r²SCAN single point (28 atoms, 108 k-points, spin-polarised): 20 s on 16 vCPUs (Intel Xeon).", "r²SCAN relaxation (14 atoms, 4×4×4 k-mesh, spin-polarised, 5 steps): 16 s on 4 vCPUs (Intel Xeon).", "r²SCAN relaxation (28 atoms, 36 k-points, spin-polarised, 4 steps): 10 s on 16 vCPUs (AMD EPYC).", "r²SCAN single point with band energies (14 atoms, 6×6×6 k-mesh, bands at 30 k-points, spin-polarised): 9 s on 16 vCPUs (Intel Xeon).", "r²SCAN single point with band energies (14 atoms, 6×6×6 k-mesh, bands at 9 k-points, spin-polarised): 17 s on 4 vCPUs (Intel Xeon).", "Together these used 21 vCPU-minutes."]}}